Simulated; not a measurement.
{"formula": "Al2SbAs", "space_group": "P-4m2", "property": "electronic permittivity and Born charges", "method": {"name": "HSE06 perturbation theory, with the ions held, on the structure from r²SCAN+rVV10", "program": "dft", "known_error": "In our tests of HSE06 on 19 crystals without moments, the electronic permittivity was typically 2% from the measured one, and at worst 35% too low."}, "notes": ["The indices and the reflectance, at normal incidence, hold well below the gap and above the vibrations, and the polarisability is by Clausius and Mossotti's relation. A single permittivity is a mean over directions, and the single index and the reflectance follow from the mean electronic permittivity. The principal indices are listed lowest first, and the birefringence is their spread.", "Tensors have x along a and y in the plane of a and b, and a Born tensor is that of the atom at its site's listed position, with a row for each direction of the field.", "The structure's stability wasn't tested in HSE06.", "The values leave out spin–orbit coupling.", "The remaining notes are on the crystal's structure and ground state.", "Without spin–orbit coupling, a narrow gap in r²SCAN+rVV10 of a compound of Sb, Te, Hg or Tl can be too wide as well as too narrow.", "With spin–orbit coupling a gap in r²SCAN+rVV10 is usually too narrow, so it needn't be nearer the real one than the gap without."], "caution": "Some of these results are doubtful; see the notes after them.", "structure": {"cell": {"a": 4.178, "c": 5.918}, "sites": [["Al", "2g", 0, 0.5, 0.2691], ["Sb", "1a", 0, 0, 0], ["As", "1c", 0.5, 0.5, 0.5]], "relaxed_in": "r²SCAN+rVV10", "starting_structure": "a calculated one from the Open Quantum Materials Database"}, "values": {"electronic_permittivity": 9.21, "refractive_index": 3.03, "principal_refractive_indices": [3.025, 3.025, 3.055], "birefringence": 0.03, "reflectance_below_the_gap": 0.254, "electronic_polarisability_Å3_per_formula_unit": 18.1, "electronic_permittivity_tensor": [[9.15, 0, 0], [0, 9.15, 0], [0, 0, 9.33]], "born_charges_e": [{"site": "Al", "mean": 2.03, "tensor": [[2.16, 0, 0], [0, 1.89, 0], [0, 0, 2.04]]}, {"site": "Sb", "mean": -1.81, "tensor": [[-1.68, 0, 0], [0, -1.68, 0], [0, 0, -2.08]]}, {"site": "As", "mean": -2.24, "tensor": [[-2.37, 0, 0], [0, -2.37, 0], [0, 0, -1.99]]}]}, "ground_state": {"method": "r²SCAN+rVV10", "program": "dft", "energy_above_hull_meV_per_atom": 37, "magnetic_order": "none"}, "notes_on_the_results": {"notes": ["Where the gap without exact exchange is narrow or closed, as it is here, HSE06's electronic permittivity can be far off."]}, "run_times": {"this_property": ["HSE06 single point (4 atoms, 72 k-points): 18 s on 16 vCPUs (Intel Xeon).", "HSE06 DFPT permittivity and Born charges with their ground state (4 atoms, 72 k-points): 1.7 min on 16 vCPUs (AMD EPYC).", "HSE06 DFPT permittivity and Born charges with their ground state (4 atoms, 432 k-points, 1,792-point k-mesh for the field's response in a reduced basis, 3×3×3 k-mesh for the exact exchange in that response): 7.8 min on 32 vCPUs (AMD EPYC).", "Together these used 4.7 vCPU-hours."]}}